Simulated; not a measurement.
{"formula": "Ti3Pd2Al", "space_group": "Cmmm", "property": "orbital make-up of the electronic states", "method": {"name": "r²SCAN, with Löwdin's projections of the states", "program": "our DFT code", "known_error": "In our tests on 61 crystals, our DFT code and VASP agreed within 0.05 eV on a centre and 1 point on a share nine times in ten, but another choice of orbitals often changes a share by 10 to 60% of itself, and typically moves a centre by 0.1 eV, or by 0.3 for an early metal's d and 0.7 for a metal's p."}, "notes": ["Our DFT code projects the states on free atoms' orbitals, made orthogonal by Löwdin's method, and our own script averages over energy, so counts and shares are approximate.", "A shell's centre is the mean energy of the middle 80% of its filled states, over all its element's atoms, and its marks are the means around their 10% and 90% points. Its count includes its share of the bonds, so a formally empty shell has one too.", "Energies are from the Fermi level, and states are counted down to −12 eV, or −17 for Ti 3d and Al 3p. A shell may have gaps between its marks, so its centre is a mean and needn't be a level. Weight in a distant band can pull a mark far out, and the centre too.", "Densities of states are of both spins, and are converged to about 5%, except beside narrow peaks and in dips. Those at the Fermi level are averaged over about 0.1 eV, so beside a steep edge they take in its tail.", "The rest of the states lies in shells that aren't named, such as most elements' outer s, or in no orbital, as between the atoms. Most metals' empty p shells aren't projected on, so their neighbours' counts and shares take in part of that weight.", "The remaining notes are on the crystal's structure and ground state.", "r²SCAN can give a metal moments that are too large, or that the real one lacks, and can choose the wrong order."], "structure": {"cell": {"a": 3.903, "b": 11.817, "c": 4.064}, "sites": [["Ti", "2a", 0, 0, 0], ["Ti", "4i", 0, 0.3313, 0], ["Pd", "4j", 0, 0.1625, 0.5], ["Al", "2c", 0.5, 0, 0.5]], "relaxed_in": "r²SCAN", "starting_structure": "a calculated one from the Alexandria database"}, "values": {"filled_shells": {"Ti 3d": {"electrons_per_atom": 2.9, "centre_eV": -1.68, "lower_mark_eV": -4.4, "upper_mark_eV": -0.3}, "Pd 4d": {"electrons_per_atom": 9.2, "centre_eV": -3.82, "lower_mark_eV": -4.8, "upper_mark_eV": -2.3}, "Al 3p": {"electrons_per_atom": 2.5, "centre_eV": -2.98, "lower_mark_eV": -5.4, "upper_mark_eV": -0.8}}, "states_at_the_fermi_level_per_eV_per_atom": 0.75, "mean_states_per_eV_per_atom_in_ranges_from_the_fermi_level": {"−1.5 to 0 eV": 0.83, "−0.3 to 0 eV": 0.78, "0 to 0.3 eV": 0.75, "0 to 1.5 eV": 0.88}, "shares_at_the_fermi_level_percent": {"Ti 3d": 64, "Pd 4d": 12, "Al 3p": 6, "the rest": 18}, "states_at_the_fermi_level_per_eV_per_atom_of_its_element": {"Ti 3d": 0.96, "Pd 4d": 0.26, "Al 3p": 0.29}}, "ground_state": {"method": "r²SCAN", "program": "our DFT code", "energy_above_hull_meV_per_atom": 41, "magnetic_order": "antiferromagnetic"}, "notes_on_the_results": {"notes": ["Within 1.5 eV of the Fermi level the density of states, per eV and atom and averaged over about 0.1 eV, is highest (1.08) at +0.90 eV. Within 1.5 eV of the Fermi level it is lowest (0.66) at +1.35 eV."]}, "run_times": {"this_property": ["Our DFT code, r²SCAN single point with density of states (12 atoms, 500 k-points, 2,592-point k-mesh for the density of states, spin-polarised): 60 s on 16 vCPUs (AMD EPYC)."]}}